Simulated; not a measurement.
{"material": "amorphous SiO₂/largely crystalline HfO₂ with an oxide layer of 50% Nb and 50% P", "family": "dipole layers between amorphous silica and largely crystalline hafnia", "design": {"dopant": "P", "codopant": "Nb", "share": 50}, "added_cations_1e14_per_cm2": {"Nb": 3.63, "P": 3.63}, "method": "Learned potentials made this structure. NEP89 quenched the two films, and PET-MAD relaxed them, and then, with every mass set to 25 u, melted the middle of the stack at 5000 K, held it at 3200 K for 4.5 ps, cooled it to 1400 K in 9 ps and then to 100 K, and relaxed it. r²SCAN at 500 eV (PAW, Γ point, dipole correction) then relaxed it for up to 12 steps, towards 0.12 eV/Å. Atoms tagged 0 stayed where the potentials put them, and those tagged 2 moved as one body. The undoped stacks' and crystalline oxides' values were calculated beforehand in the DFT code, with the same PAW files. A threshold shift is the vacuum step of a blank, which is the same stack with a layer of HfO₂, less this stack's. In trials with P alone, no chain of bonds joined the silica to the hafnia in 3 of 16 cells. The shift of such a cell is that of two separate faces with the oxide between them, and not of a bonded gate stack.", "check_against_measurements": "This method missed its check: for six elements, differences between mean shifts were 0.32 V off, where 0.25 was allowed and predicting no change gives 0.44. That supports a large change's direction, and not its size. The other quantities are unchecked. No measured shift was compared for Nb. No measured shift was compared for P.", "limits": "There is no silicon channel, gate metal or fixed charge, and the layer was put at the interface by hand. The potentials have no explicit long-range electrostatics. PET-MAD's energies favour large dipoles more than r²SCAN's do, so it probably exaggerates differences between layers. The slab's free faces can set its gap. The melt's height is fixed by an assumed volume for each oxide, which the added thickness mostly repeats.", "note": "This is one small glass. Its step scatters from glass to glass by 0.6 to 1.2 V, depending on the layer, so only the mean of many is a prediction. A state's shares are as the DFT code divides it among the atoms, and another division would give other shares.", "zero_of_the_shifts": "The blank only adds HfO₂ to HfO₂, which should shift nothing, yet its vacuum step lies 0.26 ± 0.05 V from that of the stack with no layer, for an unknown cause. So the zero of these shifts is unsure by about that much, and those from the blank were mostly more negative than the measured ones.", "threshold_shift_of_all_cells_V": {"mean": -0.368, "standard_error": 0.099, "cells": 125, "mean_from_the_stack_with_no_layer": -0.098}, "r2SCAN": {"vacuum_step_hafnia_less_silica_eV": -1.634, "slab_gap_eV": 3.075, "highest_filled_state_shares": {"O": 0.95, "Si": 0.0, "Hf": 0.05, "P": 0.0, "Nb": 0.0}, "lowest_empty_state_shares": {"O": 0.33, "Si": 0.01, "Hf": 0.01, "P": 0.0, "Nb": 0.64}, "threshold_shift_V": -0.369, "largest_force_left_eV_per_angstrom": 0.105, "dopants": {"Nb": {"effective_coordination_number": 4.78, "oxygen_bond_angstrom": 1.918, "share_of_its_oxygens_on_Si": 0.25, "share_of_its_oxygens_on_Hf": 0.25}, "P": {"effective_coordination_number": 3.98, "oxygen_bond_angstrom": 1.537, "share_of_its_oxygens_on_Si": 0.12, "share_of_its_oxygens_on_Hf": 0.62}}, "Si_O_Si_bridges": 45, "oxygens_on_one_Si": 6, "O_O_bonds": 0}, "structure_from_the_learned_potentials": {"cell_angstrom": [10.5, 10.5, 31.0], "elements": "O O Si O Si Si Si O O O O Si O O O O O O O Si O Si O Si O Si Si O O Si O Si O O O O O Si O O Si O Si Si O O Si O O O O Si Si O O O Si O Si O O O O O O O O Si O Si Si O Hf O O Hf O Hf O O Hf O Hf O O O O O Hf Hf O O Hf O O O O Hf O O Hf O O O O O O O Hf Hf O O O O Hf O Hf O Hf Hf O O Hf Hf Hf O O Hf O O Hf O Hf O O O O Hf O Hf O O O O O O O O O P P P O Nb O O O O O P O O O O O O Nb O Nb O Nb O", "tags": "0111000110110110100101010110110110111100010001011111101100011000100111012211111112222121122112112121121111221221212222211222112122222111221121211111111111111111111111111111", "positions_angstrom": [[1.367, 3.552, 9.441], [1.39, 4.872, 11.769], [6.802, 4.999, 9.938], [4.548, 4.535, 12.5], [2.68, 0.043, 7.646], [1.785, 3.06, 7.944], [7.221, 2.867, 6.329], [5.112, 9.764, 13.282], [8.913, 8.961, 11.31], [1.906, 1.447, 7.878], [6.823, 0.18, 11.751], [4.282, 8.485, 12.747], [5.672, 4.278, 9.033], [4.757, 5.368, 18.47], [5.113, 7.118, 13.08], [3.459, 10.0, 8.992], [3.155, 3.108, 14.14], [0.466, 3.497, 7.019], [2.461, 7.602, 8.971], [1.818, 2.388, 14.711], [6.526, 1.433, 5.928], [2.358, 8.416, 15.191], [8.234, 2.994, 7.682], [8.015, 10.222, 10.784], [9.153, 5.465, 6.952], [5.613, 5.722, 12.451], [9.56, 1.724, 12.248], [6.089, 9.77, 7.162], [9.008, 1.008, 10.88], [5.987, 0.585, 13.049], [8.081, 5.749, 9.27], [0.033, 8.744, 11.226], [0.386, 2.464, 11.711], [5.876, 3.805, 6.542], [5.03, 8.983, 18.039], [0.362, 7.212, 11.593], [6.04, 6.059, 10.921], [1.514, 3.422, 11.064], [10.291, 7.312, 8.265], [7.688, 7.738, 7.74], [4.943, 3.433, 7.853], [9.803, 0.631, 13.456], [8.811, 6.591, 8.072], [9.366, 3.856, 6.799], [3.839, 0.305, 6.498], [3.864, 8.48, 11.165], [5.399, 0.698, 6.894], [2.963, 2.789, 11.462], [9.326, 5.247, 12.222], [6.941, 5.129, 13.288], [3.012, 8.598, 13.725], [0.308, 5.854, 12.499], [8.09, 4.265, 12.404], [5.242, 8.067, 8.952], [7.402, 3.91, 10.975], [1.784, 1.0, 13.873], [3.756, 8.474, 9.523], [8.5, 3.417, 5.41], [6.584, 8.789, 8.33], [5.104, 1.913, 12.792], [0.521, 6.013, 14.089], [1.533, 9.385, 7.349], [3.312, 3.668, 7.642], [7.314, 9.8, 9.378], [6.98, 0.895, 14.314], [0.505, 9.265, 9.742], [5.182, 1.82, 8.085], [0.712, 10.308, 13.686], [8.545, 2.81, 12.929], [3.949, 3.054, 12.729], [1.046, 8.33, 8.528], [0.91, 9.623, 12.245], [8.323, 9.622, 24.056], [4.825, 0.558, 25.583], [3.555, 1.132, 20.771], [2.912, 3.267, 21.285], [2.602, 3.265, 19.327], [4.943, 0.012, 19.857], [0.143, 6.707, 17.102], [10.066, 3.7, 17.1], [10.127, 8.541, 21.414], [10.07, 5.49, 23.774], [1.318, 4.371, 24.06], [3.073, 0.234, 23.771], [3.071, 5.482, 23.765], [8.225, 9.424, 21.883], [10.073, 0.24, 23.763], [8.317, 9.738, 15.784], [10.031, 2.353, 21.593], [6.573, 6.958, 25.156], [1.321, 0.556, 25.584], [1.412, 1.733, 21.662], [7.258, 9.15, 17.543], [1.318, 2.999, 25.534], [1.825, 1.907, 16.255], [2.956, 5.276, 21.04], [4.818, 3.0, 25.538], [8.142, 0.374, 20.3], [3.07, 2.956, 23.578], [10.154, 0.104, 20.758], [6.697, 3.051, 21.427], [8.32, 5.81, 25.59], [8.705, 5.374, 15.39], [4.165, 1.04, 18.195], [0.83, 4.093, 21.795], [0.847, 6.834, 21.666], [10.071, 8.213, 23.577], [6.572, 8.211, 23.573], [9.854, 1.81, 17.844], [10.072, 6.96, 25.162], [4.822, 5.809, 25.579], [6.833, 9.396, 19.688], [10.073, 2.964, 23.576], [8.502, 4.162, 21.905], [3.073, 6.955, 25.153], [3.072, 8.208, 23.569], [10.074, 1.707, 25.158], [6.574, 0.239, 23.766], [6.573, 1.705, 25.161], [3.013, 7.021, 21.712], [8.184, 1.62, 21.956], [8.323, 0.557, 25.584], [1.322, 9.622, 24.055], [3.072, 1.705, 25.162], [9.913, 5.526, 21.189], [4.848, 3.642, 21.94], [8.322, 8.252, 25.529], [1.737, 0.25, 20.348], [4.821, 8.25, 25.527], [8.324, 2.998, 25.532], [4.822, 4.367, 24.059], [6.573, 5.486, 23.768], [8.322, 4.374, 24.061], [1.902, 4.838, 16.645], [9.8, 5.771, 19.231], [9.265, 2.401, 19.674], [1.324, 8.25, 25.528], [4.823, 9.621, 24.055], [5.114, 9.494, 21.66], [6.567, 7.97, 21.373], [1.324, 5.809, 25.585], [8.585, 7.702, 18.066], [6.567, 2.96, 23.58], [2.826, 6.916, 15.56], [6.33, 1.46, 20.212], [3.004, 9.334, 19.254], [6.603, 4.316, 19.864], [8.663, 0.152, 18.339], [6.463, 0.409, 16.721], [3.531, 8.656, 17.932], [6.185, 5.462, 18.967], [7.622, 0.606, 15.713], [6.472, 6.803, 19.607], [6.964, 5.889, 15.873], [0.581, 3.437, 14.62], [6.742, 7.638, 16.144], [8.574, 1.732, 16.11], [1.123, 1.131, 18.602], [4.01, 3.577, 16.89], [9.944, 7.09, 18.398], [2.918, 9.221, 16.603], [4.952, 6.895, 21.833], [0.932, 9.213, 14.909], [5.144, 5.433, 15.576], [1.545, 9.286, 21.831], [8.618, 7.025, 21.464], [3.589, 5.565, 16.774], [0.106, 8.121, 19.368], [2.983, 2.332, 17.76], [7.081, 5.288, 17.671], [0.106, 4.928, 15.799], [3.199, 7.184, 18.064]]}, "structure_after_r2SCAN": {"cell_angstrom": [10.5, 10.5, 31.0], "elements": "O O Si O Si Si Si O O O O Si O O O O O O O Si O Si O Si O Si Si O O Si O Si O O O O O Si O O Si O Si Si O O Si O O O O Si Si O O O Si O Si O O O O O O O O Si O Si Si O Hf O O Hf O Hf O O Hf O Hf O O O O O Hf Hf O O Hf O O O O Hf O O Hf O O O O O O O Hf Hf O O O O Hf O Hf O Hf Hf O O Hf Hf Hf O O Hf O O Hf O Hf O O O O Hf O Hf O O O O O O O O O P P P O Nb O O O O O P O O O O O O Nb O Nb O Nb O", "tags": "0111000110110110100101010110110110111100010001011111101100011000100111012211111112222121122112112121121111221221212222211222112122222111221121211111111111111111111111111111", "positions_angstrom": [[1.367, 3.552, 9.441], [1.312, 4.837, 11.737], [6.796, 5.006, 9.93], [4.486, 4.494, 12.406], [2.68, 0.043, 7.646], [1.785, 3.06, 7.944], [7.221, 2.867, 6.329], [4.896, 9.759, 13.351], [8.868, 8.931, 11.296], [1.906, 1.447, 7.878], [6.644, -0.072, 11.747], [4.165, 8.45, 12.74], [5.672, 4.278, 9.033], [4.716, 5.152, 18.223], [5.03, 7.095, 13.046], [3.459, 10.0, 8.992], [3.089, 3.052, 14.059], [0.466, 3.497, 7.019], [2.461, 7.602, 8.971], [1.7, 2.361, 14.548], [6.526, 1.433, 5.928], [2.185, 8.268, 15.093], [8.234, 2.994, 7.682], [7.921, 10.169, 10.823], [9.153, 5.465, 6.952], [5.516, 5.71, 12.393], [9.464, 1.735, 12.269], [6.089, 9.77, 7.162], [8.798, 1.02, 10.964], [5.824, 0.513, 12.985], [8.081, 5.749, 9.27], [-0.019, 8.717, 11.185], [0.267, 2.436, 11.63], [5.876, 3.805, 6.542], [4.935, 8.846, 17.766], [0.324, 7.179, 11.482], [6.015, 6.068, 10.896], [1.43, 3.388, 11.047], [10.291, 7.312, 8.265], [7.688, 7.738, 7.74], [4.943, 3.433, 7.853], [9.74, 0.631, 13.45], [8.811, 6.591, 8.072], [9.366, 3.856, 6.799], [3.839, 0.305, 6.498], [3.83, 8.48, 11.151], [5.399, 0.698, 6.894], [2.866, 2.734, 11.42], [9.245, 5.293, 12.203], [6.847, 5.138, 13.266], [2.837, 8.463, 13.627], [0.254, 5.859, 12.428], [8.044, 4.281, 12.406], [5.242, 8.067, 8.952], [7.367, 3.917, 10.979], [1.733, 0.95, 13.748], [3.756, 8.474, 9.523], [8.5, 3.417, 5.41], [6.584, 8.789, 8.33], [5.02, 1.865, 12.636], [0.5, 6.065, 13.999], [1.533, 9.385, 7.349], [3.312, 3.668, 7.642], [7.314, 9.8, 9.378], [6.838, 0.924, 14.188], [0.505, 9.265, 9.742], [5.182, 1.82, 8.085], [0.632, 10.274, 13.638], [8.493, 2.849, 12.967], [3.879, 3.012, 12.648], [1.046, 8.33, 8.528], [0.828, 9.599, 12.205], [8.228, 9.525, 23.724], [4.73, 0.461, 25.251], [3.497, 1.06, 20.484], [2.832, 3.163, 20.988], [2.491, 3.169, 19.036], [4.879, -0.057, 19.562], [0.159, 6.69, 16.829], [9.967, 3.647, 16.888], [10.025, 8.45, 21.106], [9.975, 5.393, 23.443], [1.223, 4.274, 23.728], [2.978, 0.137, 23.44], [2.976, 5.384, 23.433], [8.13, 9.332, 21.556], [9.978, 0.142, 23.432], [8.177, 9.673, 15.5], [9.964, 2.23, 21.286], [6.478, 6.86, 24.825], [1.226, 0.459, 25.252], [1.352, 1.623, 21.393], [7.176, 9.017, 17.264], [1.223, 2.901, 25.202], [1.558, 1.86, 16.089], [2.854, 5.175, 20.732], [4.722, 2.903, 25.206], [8.071, 0.29, 19.978], [2.975, 2.859, 23.246], [10.078, 0.025, 20.493], [6.628, 2.964, 21.102], [8.225, 5.713, 25.258], [8.668, 5.307, 15.178], [3.99, 0.854, 17.909], [0.737, 3.985, 21.462], [0.735, 6.736, 21.332], [9.976, 8.116, 23.245], [6.476, 8.114, 23.242], [9.831, 1.706, 17.568], [9.977, 6.863, 24.83], [4.727, 5.711, 25.247], [6.757, 9.313, 19.371], [9.978, 2.866, 23.244], [8.414, 4.07, 21.6], [2.978, 6.858, 24.821], [2.977, 8.11, 23.237], [9.978, 1.609, 24.826], [6.478, 0.142, 23.434], [6.478, 1.607, 24.83], [2.911, 6.928, 21.345], [8.1, 1.53, 21.637], [8.228, 0.459, 25.252], [1.227, 9.524, 23.724], [2.977, 1.608, 24.83], [9.82, 5.418, 20.863], [4.774, 3.557, 21.592], [8.226, 8.155, 25.198], [1.677, 0.141, 20.092], [4.726, 8.152, 25.195], [8.229, 2.901, 25.2], [4.726, 4.27, 23.727], [6.478, 5.389, 23.436], [8.227, 4.276, 23.73], [1.831, 4.673, 16.509], [9.752, 5.719, 18.909], [9.212, 2.311, 19.369], [1.229, 8.153, 25.196], [4.728, 9.524, 23.724], [5.058, 9.426, 21.354], [6.48, 7.873, 21.042], [1.229, 5.712, 25.254], [8.546, 7.616, 17.737], [6.472, 2.862, 23.249], [2.728, 6.779, 15.428], [6.264, 1.391, 19.867], [2.952, 9.138, 19.11], [6.646, 4.254, 19.559], [8.659, 0.027, 18.055], [6.4, 0.354, 16.584], [3.448, 8.485, 17.767], [6.16, 5.356, 18.642], [7.522, 0.559, 15.542], [6.394, 6.73, 19.242], [6.884, 5.813, 15.522], [0.505, 3.432, 14.377], [6.648, 7.551, 15.85], [8.506, 1.658, 15.904], [1.06, 0.98, 18.37], [3.945, 3.392, 16.614], [9.911, 7.044, 18.106], [2.74, 9.059, 16.499], [4.852, 6.825, 21.471], [0.801, 9.155, 14.836], [5.043, 5.342, 15.384], [1.434, 9.179, 21.55], [8.522, 6.929, 21.124], [3.521, 5.414, 16.587], [0.045, 8.085, 19.065], [2.872, 2.215, 17.501], [7.015, 5.209, 17.334], [0.04, 4.885, 15.641], [3.161, 7.006, 17.923]]}, "run_times": ["melt and quench of 2 cells with the learned potential PET-MAD, 64 runs (172 atoms): 2,159 to 6,848 s each on 4 vCPUs (AMD EPYC, Intel Xeon).", "r²SCAN relaxation, 127 runs (172 atoms): 137 to 785 s each on 16 vCPUs (AMD EPYC, Intel Xeon).", "HSE06 single point, 4 runs (172 atoms): 536 to 922 s each on 16 vCPUs (AMD EPYC, Intel Xeon)."]}